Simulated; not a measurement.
{"formula": "Ba3Pt4Al4", "space_group": "Cmcm", "property": "orbital make-up of the electronic states", "method": {"name": "r²SCAN, with Löwdin's projections of the states", "program": "our DFT code", "known_error": "In our tests on 61 crystals, our DFT code and VASP agreed within 0.05 eV on a centre and 1 point on a share nine times in ten, but another choice of orbitals often changes a share by 10 to 60% of itself, and typically moves a centre by 0.1 eV, or by 0.3 for an early metal's d and 0.7 for a metal's p."}, "notes": ["Our DFT code projects the states on free atoms' orbitals, made orthogonal by Löwdin's method, and our own script averages over energy, so counts and shares are approximate.", "A shell's centre is the mean energy of the middle 80% of its filled states, over all its element's atoms, and its marks are the means around their 10% and 90% points. Its count includes its share of the bonds, so a formally empty shell has one too.", "Energies are from the Fermi level, and states are counted down to −12 eV, or −17 for Ba 5p and Al 3p. A shell may have gaps between its marks, so its centre is a mean and needn't be a level. Weight in a distant band can pull a mark far out, and the centre too.", "Densities of states are of both spins, and are converged to about 5%, except beside narrow peaks and in dips. Those at the Fermi level are averaged over about 0.1 eV, so beside a steep edge they take in its tail.", "The rest of the states lies in shells that aren't named, such as most elements' outer s, or in no orbital, as between the atoms. Most metals' empty p shells aren't projected on, so their neighbours' counts and shares take in part of that weight.", "The empty d shell of Ba is projected on for the shares, and not for the counts.", "The d shell of Ba is wide enough to take in part of the neighbours' states, so its weight at the Fermi level can be too high.", "These states are calculated without spin–orbit coupling, which would split Ba 5p and Pt 5d."], "structure": {"cell": {"a": 10.707, "b": 8.179, "c": 12.011}, "sites": [["Ba", "4c", 0, 0.0085, 0.25], ["Ba", "8e", 0.22, 0, 0], ["Pt", "8f", 0, 0.3113, 0.5735], ["Pt", "8g", 0.189, 0.3322, 0.25], ["Al", "8f", 0, 0.385, 0.1273], ["Al", "8g", 0.1328, 0.6333, 0.25]], "relaxed_in": "r²SCAN", "starting_structure": "a calculated one from the Materials Project"}, "values": {"filled_shells": {"Ba 5p": {"electrons_per_atom": 6.0, "centre_eV": -13.91, "lower_mark_eV": -14.3, "upper_mark_eV": -13.3}, "Pt 5d": {"electrons_per_atom": 9.2, "centre_eV": -3.4, "lower_mark_eV": -4.7, "upper_mark_eV": -2.4}, "Al 3p": {"electrons_per_atom": 2.3, "centre_eV": -3.4, "lower_mark_eV": -7.8, "upper_mark_eV": -0.4}}, "states_at_the_fermi_level_per_eV_per_atom": 0.49, "mean_states_per_eV_per_atom_in_ranges_from_the_fermi_level": {"−1.5 to 0 eV": 0.39, "−0.3 to 0 eV": 0.48, "0 to 0.3 eV": 0.6, "0 to 1.5 eV": 0.51}, "shares_at_the_fermi_level_percent": {"Al 3p": 39, "Ba 5d": 30, "Pt 5d": 14, "the rest": 18}, "states_at_the_fermi_level_per_eV_per_atom_of_its_element": {"Ba 5d": 0.53, "Pt 5d": 0.19, "Al 3p": 0.52}}, "ground_state": {"method": "r²SCAN", "program": "our DFT code", "energy_above_hull_meV_per_atom": 16, "magnetic_order": "none"}, "notes_on_the_results": {"notes": ["Within 1.5 eV of the Fermi level the density of states, per eV and atom and averaged over about 0.1 eV, is highest (0.68) at +0.20 eV. Within 1.5 eV of the Fermi level it is lowest (0.32) at −0.80 eV."]}, "run_times": {"this_property": ["Our DFT code, r²SCAN single point with density of states, 2 runs (22 atoms, 108 k-points, 600-point k-mesh for the density of states): 50 to 79 s each on 16 vCPUs (AMD EPYC).", "Of these, the runs added for the analysis of the shells (methods run: r²SCAN) used 21 vCPU-minutes.", "Of these, the runs added for the analysis of the Fermi level (methods run: r²SCAN) used 13 vCPU-minutes.", "A calculation may also rest on runs that weren't added for it."]}}